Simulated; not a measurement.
{"formula": "Ca2Cu3AgAl4", "space_group": "P-4m2", "property": "relaxed structure and formation energy", "method": {"name": "r²SCAN", "program": "dft", "known_error": "On alloys and other crystals with few anions or none in our tests, it missed measured formation enthalpies by 0.05 eV per atom and volumes by 1.5% on average. Its competing phases and elements may have used any of our builds. Put on one zero, their energies agreed within 0.13 meV per atom in nine of ten, but about one magnetic run in fifty ended in another state."}, "notes": ["A learned potential took the relaxation's first steps, and DFT finished it. No distortion of lower symmetry was looked for, except any that an order of spins or orbitals brings, so the crystal may be unstable against one.", "The hull is built from a list of measured and predicted phases of these elements, in the same method. Most of those were relaxed by a learned potential and then loosely by DFT, which in a few left the potential's cell as it was.", "In our tests the cohesive energies of 22 transition metals missed by 0.4 eV per atom on average, and a compound carries its elements' errors in proportion.", "The states at the Fermi level are averaged over about 0.1 eV.", "A label such as Cu1 counts that element's sites, in the structure's order.", "The formation energy is relative to fcc Ca, fcc Cu, fcc Ag and fcc Al.", "Our list of phases has no other structure of this formula, so none was compared."], "structure": {"cell": {"a": 4.18, "c": 10.543}, "sites": [["Ca", "2g", 0, 0.5, 0.2565], ["Cu", "1a", 0, 0, 0], ["Cu", "2g", 0, 0.5, 0.6297], ["Ag", "1b", 0.5, 0.5, 0], ["Al", "1c", 0.5, 0.5, 0.5], ["Al", "1d", 0, 0, 0.5], ["Al", "2g", 0, 0.5, 0.862]], "relaxed_in": "r²SCAN", "before_relaxation": {"source": "a calculated one from the Alexandria database", "space_group": "P-4m2", "cell": {"a": 4.147, "c": 10.917}, "sites": [["Ca", "2g", 0, 0.5, 0.2586], ["Cu", "1a", 0, 0, 0], ["Cu", "2g", 0, 0.5, 0.6322], ["Ag", "1b", 0.5, 0.5, 0], ["Al", "1c", 0.5, 0.5, 0.5], ["Al", "1d", 0, 0, 0.5], ["Al", "2g", 0, 0.5, 0.8584]]}}, "values": {"formation_energy_eV_per_atom": -0.261, "energy_above_hull_meV_per_atom": 86, "cohesive_energy_eV_per_atom": 3.57, "band_gap_eV": 0.0, "states_at_fermi_level_per_eV_per_atom": 0.48, "unenhanced_sommerfeld_coefficient_mJ_per_K2_per_mol_of_atoms": 1.13, "density_g_per_cm3": 4.39, "volume_Å3_per_atom": 18.42, "magnetic_order": "none", "dimensions_of_bonding": 3, "is_polar": false, "nearest_neighbours_Å": {"Cu–Al": 2.45, "Ag–Al": 2.55, "Ca–Cu": 3.19}, "neighbours": {"Ca": "6 Cu (4 at 3.19 and 2 at 3.42 Å), 8 Al (4 at 3.21 and 4 at 3.31 Å) and 2 Ag at 3.42 Å", "Cu1": "4 Al at 2.55 Å, 4 Ag at 2.96 Å and 4 Ca at 3.42 Å [distorted cuboctahedron]", "Cu2": "5 Al (1 at 2.45 and 4 at 2.50 Å) and 4 Ca at 3.19 Å", "Ag": "4 Al at 2.55 Å, 4 Cu at 2.96 Å and 4 Ca at 3.42 Å [distorted cuboctahedron]", "Al1 and Al2": "4 Cu at 2.50 Å, 4 Al at 2.96 Å and 4 Ca at 3.31 Å [distorted cuboctahedron]", "Al3": "3 Cu (1 at 2.45 and 2 at 2.55 Å), 2 Ag at 2.55 Å and 4 Ca at 3.21 Å"}, "lowest_mixture_of_other_formulas": [{"formula": "CaCu2Al3", "space_group": "P6/mmm", "share_of_atoms": 0.45, "formation_energy_eV_per_atom": -0.358, "structure_is_from": "Alexandria"}, {"formula": "CaCu6Al5", "space_group": "Fddd", "share_of_atoms": 0.3, "formation_energy_eV_per_atom": -0.342, "structure_is_by_analogy": true}, {"formula": "Ca2Ag2Al", "space_group": "Immm", "share_of_atoms": 0.25, "formation_energy_eV_per_atom": -0.336, "structure_is_from": "Alexandria"}], "energy_above_that_mixture_meV_per_atom": 86}, "notes_on_the_results": {"notes": ["No lower state came from starting with parallel spins."]}, "run_times": {"relaxation_and_ground_state": ["The learned potential PET-MAD, first guess at the structure, which DFT may not use (10 atoms): 10 s on 4 vCPUs (AMD EPYC).", "r²SCAN single point, 5 runs (10 atoms): from 13 s (196 k-points, light settings) to 33 s (486 k-points) on 4 vCPUs (AMD EPYC), summing to 1.9 min.", "r²SCAN relaxation (10 atoms, 196 k-points, 6 steps): 36 s on 4 vCPUs (AMD EPYC).", "r²SCAN single point with band energies (10 atoms, 256 k-points, bands at 126 k-points): 13 s on 16 vCPUs (AMD EPYC).", "Together these used 14 vCPU-minutes."]}}